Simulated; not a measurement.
{"formula": "LaGeSbO6", "space_group": "P312", "property": "second-order optical susceptibility", "method": {"name": "r²SCAN perturbation theory to third order, for the electrons at low frequency with the ions held", "program": "The DFT code, with our own scripts for the figures over directions", "known_error": "In our tests on 17 crystals with gaps over 1.5 eV in r²SCAN, a main entry was typically 15% from the one measured with infrared light and at worst 3 times it, in NaNO₂, and small entries were far rougher."}, "notes": ["The response has local fields but no excitons, and keeps r²SCAN's own gap, which is about 4.5 eV on its k-mesh, though a mesh can miss the band edges.", "d is half of χ⁽²⁾, in Voigt's notation with x along a and z along c. Symmetry, and Kleinman's at low frequency, gives the entries that aren't listed, and all change sign in the inverted crystal.", "A powder's d is Kurtz and Perry's root mean square over orientations, which ignores phase matching. The largest d is a size, without its sign.", "Miller's ratio is the powder's d over the cube of the mean linear susceptibility.", "A direction in square brackets is a lattice vector's.", "The values leave out spin–orbit coupling.", "The remaining notes are on the crystal's structure and ground state.", "The gap in r²SCAN is typically 20 to 30% too narrow, by our tests."], "structure": {"cell": {"a": 5.127, "c": 5.246}, "sites": [["La", "1a", 0, 0, 0], ["Ge", "1d", "1/3", "2/3", 0.5], ["Sb", "1f", "2/3", "1/3", 0.5], ["O", "6l", 0.0116, 0.3803, 0.2933]], "relaxed_in": "r²SCAN", "starting_structure": "a calculated one, made by putting other elements into a structure from the Materials Project or the Crystallography Open Database and relaxing it with the learned potential PET-OMat"}, "values": {"powder_d_pm_per_V": 0.7, "largest_d_with_pump_and_harmonic_polarised_alike_pm_per_V": 1.01, "light_polarised_for_that_d": "along [1 −1 0]", "d_pm_per_V": {"d22": -1.01}, "refractive_indices_for_light_polarised": {"across c": 1.939, "along c": 1.882}, "miller_ratio_pm_per_V": 0.036}, "ground_state": {"method": "r²SCAN", "program": "dft", "energy_above_hull_meV_per_atom": 0, "magnetic_order": "none"}, "run_times": {"this_property": ["r²SCAN DFPT Raman tensors and χ⁽²⁾ with their ground state (9 atoms, 3×3×3 k-mesh, 4×4×4 k-mesh for the density and further k-points of its own for the field's response): 30 s on 16 vCPUs (AMD EPYC)."]}}